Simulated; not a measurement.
{"formula": "Ga3Sn2", "space_group": "R-3m", "property": "orbital make-up of the electronic states", "method": {"name": "r²SCAN, with Löwdin's projections of the states", "program": "our DFT code", "known_error": "In our tests on 61 crystals, our DFT code and VASP agreed within 0.05 eV on a centre and 1 point on a share nine times in ten, but another choice of orbitals often changes a share by 10 to 60% of itself, and typically moves a centre by 0.1 eV, or by 0.3 for an early metal's d and 0.7 for a metal's p."}, "notes": ["Our DFT code projects the states on free atoms' orbitals, made orthogonal by Löwdin's method, and our own script averages over energy, so counts and shares are approximate.", "A shell's centre is the mean energy of the middle 80% of its filled states, over all its element's atoms, and its marks are the means around their 10% and 90% points. Its count includes its share of the bonds, so a formally empty shell has one too.", "Energies are from the Fermi level, and states are counted down to −17 eV. A shell may have gaps between its marks, so its centre is a mean and needn't be a level. Weight in a distant band can pull a mark far out, and the centre too.", "Densities of states are of both spins, and are converged to about 5%, except beside narrow peaks and in dips. Those at the Fermi level are averaged over about 0.1 eV, so beside a steep edge they take in its tail.", "The rest of the states lies in shells that aren't named, such as most elements' outer s, or in no orbital, as between the atoms.", "These states are calculated without spin–orbit coupling, which would split Sn 5p.", "The remaining notes are on the crystal's structure and ground state.", "r²SCAN puts grey tin, the reference for Sn, about 0.1 eV per atom too far below white tin, the metal (against the real difference in Mehl et al., arXiv:2010.07168). So a metal's formation energy can be about 0.1 eV too high for each Sn atom, as our fit to measured intermetallics also finds, with a wide scatter. That changes its energy above the hull only where elemental Sn is a competing phase."], "structure": {"cell": {"a": 4.025, "c": 24.083}, "sites": [["Ga", "3a", 0, 0, 0], ["Ga", "6c", 0, 0, 0.3876], ["Sn", "6c", 0, 0, 0.2086]], "relaxed_in": "r²SCAN", "starting_structure": "a calculated one from the Alexandria database"}, "values": {"filled_shells": {"Ga 4s": {"electrons_per_atom": 1.2, "centre_eV": -5.95, "lower_mark_eV": -9.9, "upper_mark_eV": -1.8}, "Ga 4p": {"electrons_per_atom": 1.9, "centre_eV": -3.82, "lower_mark_eV": -8.9, "upper_mark_eV": -0.6}, "Sn 5s": {"electrons_per_atom": 1.5, "centre_eV": -6.81, "lower_mark_eV": -10.0, "upper_mark_eV": -2.3}, "Sn 5p": {"electrons_per_atom": 2.3, "centre_eV": -3.05, "lower_mark_eV": -8.0, "upper_mark_eV": -0.5}}, "states_at_the_fermi_level_per_eV_per_atom": 0.45, "mean_states_per_eV_per_atom_in_ranges_from_the_fermi_level": {"−1.5 to 0 eV": 0.46, "−0.3 to 0 eV": 0.43, "0 to 0.3 eV": 0.46, "0 to 1.5 eV": 0.45}, "shares_at_the_fermi_level_percent": {"Ga 4p": 42, "Sn 5p": 40, "Ga 4s": 10, "Sn 5s": 5, "the rest": 2}, "states_at_the_fermi_level_per_eV_per_atom_of_its_element": {"Ga 4s": 0.078, "Ga 4p": 0.32, "Sn 5s": 0.061, "Sn 5p": 0.46}}, "ground_state": {"method": "r²SCAN", "program": "our DFT code", "energy_above_hull_meV_per_atom": 144, "magnetic_order": "none"}, "notes_on_the_results": {"notes": ["Within 1.5 eV of the Fermi level the density of states, per eV and atom and averaged over about 0.1 eV, is highest (0.50) at −0.85 eV. Within 1.5 eV of the Fermi level it is lowest (0.41) at −0.45 eV."]}, "run_times": {"this_property": ["Our DFT code, r²SCAN single point with density of states (5 atoms, 10×10×10 k-mesh, 19×19×19 k-mesh for the density of states): 12 s on 16 vCPUs (AMD EPYC)."]}}